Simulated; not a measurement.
{"formula": "Y3Cu2", "space_group": "Cmmm", "property": "relaxed structure and formation energy", "method": {"name": "r²SCAN", "program": "dft", "known_error": "On alloys and other crystals with few anions or none in our tests, it missed measured formation enthalpies by 0.05 eV per atom and volumes by 1.5% on average. Its competing phases and elements may have used one too. Put on one zero, their energies agreed within 0.13 meV per atom in nine of ten, but about one magnetic run in fifty ended in another state."}, "notes": ["A learned potential took the relaxation's first steps, and DFT finished it. No distortion of lower symmetry was looked for, except any that an order of spins or orbitals brings, so the crystal may be unstable against one.", "The hull is built from a list of measured and predicted phases of these elements, in the same method. Most of those were relaxed by a learned potential and then loosely by DFT, which in a few left the potential's cell as it was.", "In our tests the cohesive energies of 22 transition metals missed by 0.4 eV per atom on average, and a compound carries its elements' errors in proportion.", "The states at the Fermi level are averaged over about 0.1 eV.", "A label such as Y1 counts that element's sites, in the structure's order.", "The formation energy is relative to hcp Y (ferromagnetic in r²SCAN, unlike the real metal; the moments lower that metal by about 40 meV per Y atom) and fcc Cu."], "caution": "Some of these results are doubtful; see the notes after them.", "values": {"formation_energy_eV_per_atom": -0.158, "energy_above_hull_meV_per_atom": 36, "cohesive_energy_eV_per_atom": 4.19, "band_gap_eV": 0.0, "states_at_fermi_level_per_eV_per_atom": 0.82, "unenhanced_sommerfeld_coefficient_mJ_per_K2_per_mol_of_atoms": 1.93, "density_g_per_cm3": 5.41, "volume_Å3_per_atom": 24.18, "magnetic_order": "none", "dimensions_of_bonding": 3, "is_polar": false, "nearest_neighbours_Å": {"Cu–Cu": 2.59, "Y–Cu": 2.84}, "neighbours": {"Y1": "2 Cu at 2.87 Å (180° apart) and 8 Y at 3.61 Å", "Y2": "6 Cu (2 at 2.84 and 4 at 3.05 Å) and 6 Y (4 at 3.61 and 2 at 3.65 Å)", "Cu": "2 Cu at 2.59 Å and 7 Y (2 at 2.84, 1 at 2.87 and 4 at 3.05 Å)"}, "lowest_mixture_of_other_formulas": [{"formula": "YCu", "space_group": "Pnma", "share_of_atoms": 0.8, "formation_energy_eV_per_atom": -0.242, "structure_is_from": "the Materials Project"}, {"formula": "Y", "share_of_atoms": 0.2}], "energy_above_that_mixture_meV_per_atom": 36}, "structure": {"cell": {"a": 4.478, "b": 14.12, "c": 3.825}, "sites": [["Y", "2a", 0, 0, 0], ["Y", "4j", 0, 0.3521, 0.5], ["Cu", "4i", 0, 0.2036, 0]], "relaxed_in": "r²SCAN", "before_relaxation": {"source": "a calculated one from the Alexandria database", "space_group": "Cmmm", "cell": {"a": 4.496, "b": 14.245, "c": 3.799}, "sites": [["Y", "2a", 0, 0, 0], ["Y", "4j", 0, 0.3538, 0.5], ["Cu", "4i", 0, 0.2027, 0]]}}, "notes_on_the_results": {"notes": ["Learned potentials relaxed some other structures of this formula and put them higher, and DFT didn't calculate them, so one may still be lower. The nearest is in space group P4/mbm, and is estimated to lie about 20 meV per atom higher.", "The relaxed crystal is itself among the listed phases, one from Alexandria.", "No lower state came from starting with parallel spins."]}, "run_times": {"relaxation_and_ground_state": ["The learned potential PET-MAD, first guess at the structure, which DFT may not use (5 atoms): 15 s on 4 vCPUs (AMD EPYC).", "r²SCAN single point, 5 runs (5 atoms): from 8 s (280 k-points, light settings) to 19 s (280 k-points, spin-polarised, light settings) on 4 vCPUs (AMD EPYC), summing to 66 s.", "r²SCAN relaxation (5 atoms, 320 k-points, 6 steps): 15 s on 4 vCPUs (AMD EPYC).", "r²SCAN relaxation (5 atoms, 756 k-points, 4 steps): 10 s on 16 vCPUs (AMD EPYC).", "r²SCAN single point with band energies (5 atoms, 384 k-points, bands at 310 k-points): 19 s on 4 vCPUs (AMD EPYC).", "Together these used 10 vCPU-minutes."]}}